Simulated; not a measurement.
{"molecule": "SiMe3(nBu)", "what": "The cross section and rate for the ionisation of butyltrimethylsilane by electrons, with its polarisability, in the gas", "formula": "C7H18Si", "ligands": {"Me": "methyl", "nBu": "butyl"}, "about": "Each species is calculated as one molecule in vacuum, in its lowest form found. Molecules are chosen to fill series, and some have never been made.", "series": ["The ions of Si(nBu)X3, in the gas", "The ions of SiMe3X, in the gas"], "method": {"structure": "The lowest form found of the neutral, a singlet, from starts that the learned potential OrbMol-v2 proposed. It was relaxed in ωB97X-D3(BJ), in PySCF.", "cross_section": "The binary-encounter-Bethe (BEB) model of Kim and Rudd (Phys. Rev. A 50, 3954), a formula with no fitted constant, on the binding and kinetic energies of Hartree–Fock orbitals from PySCF 2.15.1. Those are in def2-TZVP. The level with the largest share (98%) of the orbital that ωB97X-D3(BJ)'s ion lacks is moved to ωB97M-V's vertical ionisation energy, as is any that lies above that, and the others keep Hartree–Fock's energies, which are often too deep. The rates depend strongly on those levels, so they're rougher than the peak. It's the total over all the ions that a collision gives, but leaves out excitation followed by autoionisation. Orbitals of like energies are listed together. Atoms beyond Ne have that basis uncontracted, and SBKJC core potentials, after Huo and Kim (Chem. Phys. Lett. 319, 576). Ionisation from those cores is left out.", "on_G₀W₀'s_levels": "The same sum, on ωB97X-D3(BJ)'s orbitals in that basis, with their binding energies from PySCF's G₀W₀ (density-fitted, by analytic continuation), and with no level moved. Each estimates a band of the photoelectron spectrum, without spin–orbit coupling, though beyond about 20 eV a real band often breaks up into satellites. Levels that DFT puts deeper than 40 eV only keep DFT's energies, and are marked so. A level's make-up is Löwdin's, in the free atoms' orbitals.", "dipole_and_polarisability": "ωB97M-V without its VV10 term, in PySCF, with all electrons in x2c-TZVPPall and diffuse functions. The polarisability is the electronic part alone, from the dipole in small static fields."}, "checks_against_measurements": ["On 13 measured peak cross sections of main-group molecules (etchants, CO2 and halides of Si, Ga, Ge and Sn), BEB on Hartree–Fock's levels is off by a mean of 1.54 Å² (20.6%), and it misses the limits that were set beforehand (20% in values, 50% in their differences, and 85% of those with the right sign). Its mean signed error is -9.8%, and its largest is 3.71 Å². Its differences between related molecules are 38% off, and 10 of the 11 that are clearly not zero have the right sign. On those 13, BEB on G₀W₀'s levels is off by 22.7%, and misses the limits too. On 7 more (alcohols, oxides of nitrogen and C2H2), which are too few to judge, the two are off by 12.5% and 20.6%, or 16.1% and 19.5% with a rough value for SiMe4.", "The rates, and the cross sections away from the peak, aren't checked.", "On 240 measured photoelectron bands up to 20 eV, of 50 small closed-shell molecules with no metal (matched in order), G₀W₀ is off by a mean of 0.24 eV (1.6%) and at most 1.0 eV, which passes the limit of 3% that was set beforehand. On 58 measured first bands of closed shells, many with heavy atoms, G₀W₀ is off by a mean of 0.15 eV (1.3%) and at most 0.5 eV, which passes the limit of 3% that was set beforehand. Radicals' aren't checked.", "On 16 measured polarisabilities (of hydrides, halides, three metallocenes and OsO4), ωB97M-V is off by a mean of 0.31 Å³ (3.6%), which passes the limit of 6% that was set beforehand, as do its trends. It had no case like this one, so this counts as unchecked."], "vertical_ionisation_energy_eV": {"ωB97M-V": 9.74, "PBE0-D3(BJ)": 9.42, "r²SCAN-D4": 9.2, "B2GP-PLYP-D3(BJ)": 9.67, "CCSD(T)": 9.84}, "Hartree–Fock_orbitals_[binding_eV,kinetic_eV,electrons]": [[10.8, 32.5, 2, "moved to the ionisation energy"], [11.5, 29.1, 4], [12.5, 28.0, 2], [12.7, 31.9, 2], [13.3, 31.4, 2], [13.4, 28.0, 2], [14.3, 26.4, 4], [14.4, 30.2, 2], [14.5, 26.0, 2], [15.1, 24.4, 4], [15.5, 24.0, 4], [15.8, 26.3, 2], [17.1, 21.9, 4], [21.3, 31.5, 2], [23.1, 35.2, 2], [24.9, 32.9, 4], [25.9, 31.8, 2], [26.7, 31.5, 2], [29.0, 34.1, 2], [304.9, 435.9, 14]], "BEB_cross_section_Å²": {"10 eV": 0.035, "12 eV": 0.419, "15 eV": 2.17, "20 eV": 7.44, "30 eV": 15.1, "50 eV": 21.4, "70 eV": 22.6, "100 eV": 21.9, "200 eV": 17.1, "500 eV": 9.93, "1000 eV": 5.98}, "its_peak": {"eV": 72, "Å²": 22.6}, "BEB_rate_coefficient_for_Maxwellian_electrons_m³_per_s": {"kT = 2 eV": {"value": 3.5e-16, "with_the_methods'_highest_and_lowest_ionisation_energies": [3.4e-16, 4.1e-16]}, "kT = 3 eV": {"value": 3.4e-15, "with_the_methods'_highest_and_lowest_ionisation_energies": [3.4e-15, 3.7e-15]}, "kT = 5 eV": {"value": 2.6e-14, "with_the_methods'_highest_and_lowest_ionisation_energies": [2.5e-14, 2.7e-14]}, "kT = 10 eV": {"value": 1.5e-13, "with_the_methods'_highest_and_lowest_ionisation_energies": [1.5e-13, 1.5e-13]}}, "on_G₀W₀'s_levels": {"G₀W₀_levels_[binding_eV,kinetic_eV,electrons,make-up]": [[10.1, 33.2, 2, "73% C 2p"], [10.8, 29.7, 4, "70% C 2p"], [11.8, 28.5, 2, "53% H 1s, 46% C 2p"], [12.0, 32.5, 2, "66% C 2p, 31% H 1s"], [12.5, 32.2, 2, "71% C 2p, 24% H 1s"], [12.6, 28.7, 2, "55% C 2p, 43% H 1s"], [13.5, 30.8, 2, "72% C 2p, 23% H 1s"], [13.6, 27.0, 4, "58% C 2p, 39% H 1s"], [13.7, 26.7, 2, "60% C 2p, 37% H 1s"], [14.2, 24.8, 4, "60% C 2p, 34% H 1s"], [14.5, 24.2, 4, "62% C 2p, 30% H 1s"], [14.8, 26.7, 2, "71% C 2p, 23% H 1s"], [15.6, 21.8, 2, "62% C 2p, 20% Si 3s"], [16.1, 22.8, 2, "67% C 2p, 27% H 1s"], [19.2, 32.1, 2, "35% H 1s, 34% C 2p"], [20.5, 36.2, 2, "43% C 2s, 31% H 1s"], [22.0, 33.7, 4, "51% C 2s, 37% H 1s"], [22.7, 33.0, 2, "51% C 2s, 31% H 1s"], [23.3, 31.2, 2, "51% C 2s, 27% H 1s"], [25.1, 34.7, 2, "65% C 2s, 24% H 1s"], [279.0, 435.5, 14, "99% C 1s", "DFT's"]], "BEB_cross_section_Å²": {"12 eV": 0.556, "15 eV": 3.1, "20 eV": 9.14, "30 eV": 17.7, "50 eV": 24.1, "70 eV": 25.2, "100 eV": 24.2, "200 eV": 18.8, "500 eV": 10.8, "1000 eV": 6.48}, "its_peak": {"eV": 70, "Å²": 25.2}, "BEB_rate_coefficient_for_Maxwellian_electrons_m³_per_s": {"kT = 2 eV": 4.6e-16, "kT = 3 eV": 4.4e-15, "kT = 5 eV": 3.2e-14, "kT = 10 eV": 1.7e-13}, "agreement": "Its first level, at 10.08 eV, is 3% above ωB97M-V's vertical ionisation energy. Its peak is 11% above that on Hartree–Fock's levels, and its rate at kT = 3 eV is 28% above theirs."}, "in_ωB97M-V": {"dipole_moment_D": 0.08, "mean_polarisability_Å³": 17.2}, "atoms_in_ωB97X-D3(BJ)_Å": "Si 0.000 0.000 0.000; C 0.031 0.140 1.870; H 0.911 -0.374 2.288; H 0.074 1.194 2.189; H -0.866 -0.313 2.323; C 1.574 0.734 -0.707; H 1.672 1.798 -0.436; H 2.464 0.206 -0.328; H 1.585 0.665 -1.807; C -0.119 -1.808 -0.485; H 0.757 -2.370 -0.123; H -0.163 -1.923 -1.580; H -1.018 -2.281 -0.059; C -5.374 0.723 -0.253; C -4.024 1.227 -0.759; C -2.837 0.448 -0.187; C -1.474 0.942 -0.685; H -5.441 0.800 0.845; H -5.529 -0.336 -0.520; H -6.210 1.301 -0.680; H -3.906 2.297 -0.509; H -3.993 1.171 -1.862; H -2.960 -0.622 -0.436; H -2.873 0.503 0.916; H -1.437 0.887 -1.789; H -1.349 2.011 -0.434", "run_times": ["ωB97X-D3(BJ) relaxations of a neutral species, with its vibrations, and its single points in four functionals and with spin–orbit coupling, and its ions at that structure, its Hartree–Fock orbitals and its dipole in small fields, in PySCF (26 atoms): 796 s on 8 vCPUs (Intel Xeon).", "ωB97X-D3(BJ) single points of a neutral and its cation, with the neutral's Hartree–Fock orbitals and G0W0 levels, in PySCF (26 atoms): 153 s on 8 vCPUs (Intel Xeon)."]}